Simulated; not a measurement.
{"formula": "CuRuF6", "space_group": "P-1", "property": "magnetic ordering temperature, exchange couplings and magnons", "method": {"name": "r²SCAN+U (U = 3 eV on Cu) fit to collinear orders' energies, with a classical Monte Carlo", "program": "The DFT code and UppASD 6.0.2", "known_error": "Our tests had too few crystals with such spins to give its error."}, "notes": ["These values belong to the calculated collinear order, which may well not be the real one, and another order would have others.", "The couplings are from the energies of collinear orders, with the relaxed crystal held. 32 runs were made, in cells of up to 32 atoms. The k-meshes have 54 to 210 points.", "The Curie–Weiss temperature is much rougher than an ordering temperature, and can have the wrong sign where couplings compete.", "With a U the couplings and magnons may still be too strong. Classical spins order too low, which can hide that in the temperature.", "The remaining notes are on the crystal's structure and ground state.", "r²SCAN+U can choose the wrong magnetic order, or give one to a crystal that really has none.", "Where Cu is beyond divalent, the gap and the moments can be false: r²SCAN with a U gave both to LaCuO₃, whose films are paramagnetic metals (Wang et al., arXiv:2504.07369, 2025).", "With a U, an order of the d orbitals can distort a crystal far more than it really does."], "caution": "The crystal's structure or ground state is in some doubt; see the notes after the results.", "structure": {"cell": {"a": 4.896, "b": 4.971, "c": 5.287, "alpha": 115.68, "beta": 90.03, "gamma": 117.79}, "sites": [["Cu", "1a", 0, 0, 0], ["Ru", "1f", 0.5, 0, 0.5], ["F", "2i", 0.11, 0.8693, 0.2597], ["F", "2i", 0.2592, 0.8622, 0.7604], ["F", "2i", 0.4145, 0.5458, 0.2679]], "relaxed_in": "r²SCAN+U (U = 3 eV on Cu)", "starting_structure": "a calculated one from the Open Quantum Materials Database"}, "values": {"curie_temperature_K": null}, "ground_state": {"method": "r²SCAN+U", "program": "dft", "energy_above_hull_meV_per_atom": 0, "magnetic_order": "ferromagnetic", "kind_of_order_is_decided_in_this_method": false}, "notes_on_the_results": {"notes": ["Without a U, this fit gave KCuF₃ five times its measured temperature, so with spins on Cu none of the figures below is given as a value.", "They are fitted to E = −Σ J e·e over pairs of unit vectors, so a positive J favours parallel spins. There are 7 couplings, out to 5.0 Å, which take in those of longer bonds. Of the couplings, 4 are too small to tell from none, and taken as none. The fit misses the energies by 0.79 meV per spin, where those energies span 17 meV per spin. So large a misfit could hide weak couplings that matter, so the results are rough. The spins are Cu 1.0 and Ru 2.0 μB, by the orders' net moments.", "The chief couplings in meV, each with the first atom's number of such neighbours: Cu–Ru +6.01 (2 at 3.60 Å), +1.68 (2 at 3.87 Å); Cu–Cu +1.12 (2 at 4.90 Å).", "All of one atom's couplings add up to: Cu +17.6, Ru +15.4 meV.", "In the model this order is stable against every small turn, so no spiral, canting or other order lies lower.", "In a classical Monte Carlo (UppASD) it orders at 36 K, against 64 K in mean field. The Curie–Weiss temperature is +49 K.", "Magnons, by UppASD's linear spin-wave theory without anisotropy: their band is 52 meV wide, and the stiffness D of ħω = Dq² is 32 meV Å², the geometric mean of three principal values that run from 8.8 to 110. That is an exchange stiffness A of 0.39 pJ/m.", "With the same couplings, quantum spins that all had one S would have mean-field and Curie–Weiss temperatures (S + 1)/S times as large as these classical ones. But the model's moments differ in size, and if the real spins do too, no such factor holds.", "The remaining notes are on the crystal's structure and ground state.", "The crystal's relaxation began in space group R-3 with 8 atoms in the primitive cell, and didn't keep that symmetry.", "The magnetic order is undecided, since the lowest states are too close to rank with confidence.", "The gap depends on the order: in r²SCAN+U and on the same k-points, another state, with opposed spins and no net moment, has a gap that is 0.24 eV wider.", "The crystal has moments on Ru, which has no U, and in our tests on such compounds the gap in r²SCAN+U was typically a third of HSE06's.", "The ground state leaves out spin–orbit coupling, which is strong on Ru, and can change or remove the moments, and with them the order and any gap."]}, "run_times": {"this_property": ["r²SCAN+U single point, 32 runs (spin-polarised): from 9 s (16 atoms, 96 k-points) to 34 s (16 atoms, 108 k-points) on 16 vCPUs, summing to 10 min.", "UppASD, classical Heisenberg Monte Carlo temperature scan with the model's ground state and spin waves (2 spins and 5 couplings per cell, supercells of some thousands of spins): 16 s on 16 vCPUs (Intel Xeon).", "Together these used 2.8 vCPU-hours."]}}